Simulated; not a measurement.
{"material": "amorphous SiO₂/largely crystalline HfO₂ with an oxide layer of Bi, at 3.6×10¹⁴ cations/cm²", "family": "thinner and thicker dipole layers between amorphous silica and largely crystalline hafnia", "design": {"dopant": "Bi", "codopant": null, "share": 50, "cations": 4}, "added_cations_1e14_per_cm2": {"Bi": 3.63}, "method": "Learned potentials made this structure. NEP89 quenched the two films, and PET-MAD relaxed them, and then, with every mass set to 25 u, melted the middle of the stack at 5000 K, held it at 3200 K for 4.5 ps, cooled it to 1400 K in 9 ps and then to 100 K, and relaxed it. r²SCAN at 500 eV (PAW, Γ point, dipole correction) then relaxed it for up to 12 steps, towards 0.12 eV/Å. Atoms tagged 0 stayed where the potentials put them, and those tagged 2 moved as one body. The undoped stacks' and crystalline oxides' values were calculated beforehand in the DFT code, with the same PAW files. A threshold shift is the vacuum step of a blank, which is the same stack with a layer of HfO₂, less this stack's. The blank's layer has as many cations as this one. What HSE06 adds to the blank is taken from a blank with eight. No cell was tested for whether bonds still join the silica to the hafnia.", "check_against_measurements": "At this dose the method failed its check. With La, Al and Y, mean shifts from the blank were 0.165 V off, where predicting no shift gives 0.166, though the three came out in the measured order. From the stack with no layer, which wasn't the check's zero, they were 0.05 V off. The measured values were interpolated or scaled from other doses, and the other elements and quantities are unchecked at this one. No measured shift was compared for Bi.", "limits": "There is no silicon channel, gate metal or fixed charge, and the layer was put at the interface by hand. The potentials have no explicit long-range electrostatics. PET-MAD's energies favour large dipoles more than r²SCAN's do, so it probably exaggerates differences between layers. The slab's free faces can set its gap. The melt's height is fixed by an assumed volume for each oxide, which the added thickness mostly repeats.", "note": "This is one small glass. Its step scatters from glass to glass by 0.6 to 1.2 V, depending on the layer, so only the mean of many is a prediction. A state's shares are as the DFT code divides it among the atoms, and another division would give other shares.", "zero_of_the_shifts": "The blank only adds HfO₂ to HfO₂, which should shift nothing, yet its vacuum step lies 0.21 ± 0.05 V from that of the stack with no layer, for an unknown cause. So the zero of these shifts is unsure by about that much, and those from the blank were mostly more negative than the measured ones.", "threshold_shift_of_all_cells_V": {"mean": -0.483, "standard_error": 0.069, "cells": 128, "mean_from_the_stack_with_no_layer": -0.269}, "r2SCAN": {"vacuum_step_hafnia_less_silica_eV": 0.016, "slab_gap_eV": 3.315, "highest_filled_state_shares": {"O": 0.94, "Si": 0.0, "Hf": 0.05, "Bi": 0.01}, "lowest_empty_state_shares": {"O": 0.59, "Si": 0.31, "Hf": 0.0, "Bi": 0.09}, "threshold_shift_V": -1.015, "largest_force_left_eV_per_angstrom": 0.327, "dopants": {"Bi": {"effective_coordination_number": 2.98, "oxygen_bond_angstrom": 2.106, "share_of_its_oxygens_on_Si": 0.58, "share_of_its_oxygens_on_Hf": 0.42}}, "Si_O_Si_bridges": 41, "oxygens_on_one_Si": 13, "O_O_bonds": 0}, "structure_from_the_learned_potentials": {"cell_angstrom": [10.5, 10.5, 28.0], "elements": "O O Si O O O O Si Si O O Si O O O Si O O Si Si Si O O Si O O O Si O O Si Si O O O O O Si Si O O O Si Si O O Si O O Si O O O O O O O O O Si O Si Si O O O O Si Si O O Si O Hf O Hf O Hf Hf O O Hf Hf O O O O Hf O O O O O O O Hf O Hf O Hf O Hf O O Hf O O Hf O O O Hf O Hf O O O O O Hf O O O Hf O O O O Hf Hf O Hf Hf Hf O O O Hf O O O O O Hf O Bi O O Bi O Bi Bi O O", "tags": "0111010001010011100100100000110011000100101011101110101000011010111101111122111211212222112221121111121221112222222211111211121212211212222112221111111111", "positions_angstrom": [[2.293, 9.936, 7.105], [7.761, 7.887, 12.908], [3.775, 8.059, 14.077], [3.078, 5.082, 10.995], [10.026, 10.475, 7.31], [1.001, 7.568, 17.208], [7.614, 9.796, 6.002], [3.198, 8.731, 6.511], [0.568, 2.601, 8.578], [3.623, 1.439, 12.426], [9.346, 1.275, 5.213], [2.68, 0.169, 12.73], [1.461, 1.271, 8.586], [9.196, 4.045, 5.345], [5.668, 2.787, 11.79], [7.169, 7.128, 9.01], [7.013, 5.266, 12.477], [6.15, 9.936, 8.157], [1.002, 10.329, 8.005], [7.8, 0.976, 15.612], [3.392, 6.002, 7.387], [3.493, 7.612, 7.664], [6.983, 2.305, 15.972], [0.441, 7.893, 5.71], [5.853, 1.203, 6.195], [0.282, 7.858, 7.352], [1.754, 5.787, 7.454], [6.083, 5.442, 6.652], [8.356, 7.962, 8.572], [5.124, 0.508, 10.471], [0.398, 6.431, 8.162], [9.341, 2.633, 6.134], [7.304, 0.162, 14.332], [3.681, 2.71, 10.043], [2.081, 8.043, 5.439], [0.166, 2.857, 7.036], [4.703, 9.292, 6.029], [3.008, 4.125, 9.665], [6.062, 10.117, 6.541], [10.09, 9.16, 5.129], [1.001, 6.001, 12.282], [6.029, 2.026, 8.656], [2.574, 5.562, 12.506], [9.2, 10.286, 5.905], [0.754, 9.413, 9.309], [1.461, 3.786, 9.247], [0.573, 9.731, 10.862], [9.614, 5.577, 7.567], [8.489, 2.513, 11.707], [4.506, 1.89, 11.163], [9.725, 2.346, 9.455], [6.267, 6.156, 8.095], [2.486, 4.421, 13.638], [4.55, 5.86, 6.186], [2.0, 10.266, 11.34], [10.116, 6.56, 5.199], [7.469, 5.895, 5.879], [5.995, 3.833, 6.656], [8.076, 2.392, 7.114], [6.278, 0.561, 9.333], [3.603, 9.427, 13.159], [9.087, 5.544, 5.99], [8.997, 1.452, 10.605], [3.85, 4.76, 8.357], [0.149, 8.365, 11.604], [9.084, 6.229, 11.315], [6.709, 7.0, 10.545], [0.084, 6.805, 11.233], [6.465, 2.39, 7.138], [7.744, 0.58, 9.998], [0.589, 6.516, 9.729], [7.626, 6.648, 11.927], [6.512, 1.888, 18.773], [8.176, 0.651, 18.773], [4.622, 0.516, 20.861], [8.114, 1.778, 22.44], [2.805, 8.173, 15.327], [0.989, 6.177, 18.79], [2.861, 3.477, 17.498], [6.36, 2.929, 22.869], [2.979, 4.584, 19.212], [6.329, 8.576, 17.516], [9.861, 4.364, 21.338], [1.308, 2.54, 16.054], [4.622, 5.766, 20.856], [9.868, 0.488, 22.814], [1.111, 0.522, 20.857], [4.616, 7.026, 22.437], [9.997, 4.557, 15.309], [8.003, 7.465, 17.009], [9.87, 8.179, 22.867], [8.118, 8.494, 21.054], [4.619, 8.493, 21.049], [6.456, 9.841, 19.167], [7.7, 10.413, 16.914], [4.615, 1.778, 22.44], [6.397, 7.17, 18.989], [4.612, 6.021, 18.729], [9.871, 1.808, 18.178], [6.216, 3.407, 17.446], [5.372, 8.178, 14.406], [1.112, 1.779, 22.439], [9.747, 7.055, 19.055], [1.111, 3.246, 21.048], [1.114, 7.029, 22.434], [2.838, 9.882, 19.184], [1.185, 4.741, 17.352], [9.955, 3.656, 17.165], [6.371, 0.488, 22.812], [4.614, 3.24, 21.045], [2.864, 5.736, 22.799], [9.867, 9.616, 21.341], [8.11, 5.772, 20.857], [2.863, 4.359, 21.335], [8.112, 3.245, 21.05], [1.106, 5.769, 20.854], [4.565, 4.684, 17.157], [2.844, 7.14, 18.876], [4.693, 7.426, 17.196], [0.536, 0.409, 15.452], [4.634, 9.902, 17.253], [2.865, 8.176, 22.865], [4.485, 2.211, 17.249], [4.553, 0.773, 18.665], [2.549, 1.945, 18.774], [6.365, 5.736, 22.813], [9.874, 4.528, 19.126], [6.365, 8.178, 22.871], [2.906, 8.532, 17.338], [6.37, 9.612, 21.343], [8.123, 0.521, 20.859], [1.053, 0.575, 18.792], [8.118, 6.023, 18.734], [6.363, 4.363, 21.34], [9.352, 1.524, 15.469], [9.862, 2.93, 22.867], [2.865, 0.487, 22.808], [8.116, 7.026, 22.441], [2.864, 2.928, 22.865], [1.558, 10.269, 17.015], [9.832, 9.982, 19.241], [1.117, 8.496, 21.043], [9.861, 5.738, 22.809], [2.868, 9.612, 21.34], [10.013, 9.31, 15.178], [9.865, 7.366, 15.812], [6.291, 4.626, 19.188], [3.452, 6.818, 13.039], [6.33, 9.447, 13.022], [8.071, 4.496, 17.285], [7.121, 3.894, 10.911], [0.651, 3.409, 14.08], [1.594, 0.601, 13.819], [9.984, 0.361, 11.242]]}, "structure_after_r2SCAN": {"cell_angstrom": [10.5, 10.5, 28.0], "elements": "O O Si O O O O Si Si O O Si O O O Si O O Si Si Si O O Si O O O Si O O Si Si O O O O O Si Si O O O Si Si O O Si O O Si O O O O O O O O O Si O Si Si O O O O Si Si O O Si O Hf O Hf O Hf Hf O O Hf Hf O O O O Hf O O O O O O O Hf O Hf O Hf O Hf O O Hf O O Hf O O O Hf O Hf O O O O O Hf O O O Hf O O O O Hf Hf O Hf Hf Hf O O O Hf O O O O O Hf O Bi O O Bi O Bi Bi O O", "tags": "0111010001010011100100100000110011000100101011101110101000011010111101111122111211212222112221121111121221112222222211111211121212211212222112221111111111", "positions_angstrom": [[2.293, 9.936, 7.105], [7.747, 7.516, 13.08], [3.76, 7.908, 14.176], [3.076, 5.088, 10.978], [10.026, 10.475, 7.31], [0.737, 7.034, 17.0], [7.614, 9.796, 6.002], [3.198, 8.731, 6.511], [0.568, 2.601, 8.578], [3.289, 1.17, 12.176], [9.346, 1.275, 5.213], [2.588, -0.18, 12.702], [1.461, 1.271, 8.586], [9.196, 4.045, 5.345], [5.521, 2.497, 12.016], [7.194, 6.996, 9.113], [6.974, 4.972, 12.628], [6.15, 9.936, 8.157], [1.002, 10.329, 8.005], [7.632, 0.628, 15.466], [3.392, 6.002, 7.387], [3.493, 7.612, 7.664], [6.747, 1.911, 15.809], [0.441, 7.893, 5.71], [5.853, 1.203, 6.195], [0.282, 7.858, 7.352], [1.754, 5.787, 7.454], [6.083, 5.442, 6.652], [8.323, 7.936, 8.744], [5.11, 0.432, 10.426], [0.398, 6.431, 8.162], [9.341, 2.633, 6.134], [7.302, -0.032, 14.037], [3.758, 2.721, 10.061], [2.081, 8.043, 5.439], [0.166, 2.857, 7.036], [4.703, 9.292, 6.029], [3.031, 4.11, 9.677], [6.062, 10.117, 6.541], [10.09, 9.16, 5.129], [1.143, 6.298, 12.266], [6.029, 2.026, 8.656], [2.583, 5.559, 12.503], [9.2, 10.286, 5.905], [0.776, 9.379, 9.268], [1.492, 3.758, 9.244], [0.464, 9.545, 10.825], [9.614, 5.577, 7.567], [8.49, 2.388, 11.756], [4.393, 1.729, 11.176], [9.724, 2.366, 9.46], [6.267, 6.156, 8.095], [2.339, 4.343, 13.515], [4.55, 5.86, 6.186], [1.927, 9.557, 11.46], [10.116, 6.56, 5.199], [7.469, 5.895, 5.879], [5.995, 3.833, 6.656], [8.076, 2.392, 7.114], [6.29, 0.553, 9.326], [3.71, 9.313, 13.26], [9.087, 5.544, 5.99], [9.036, 1.416, 10.596], [3.85, 4.76, 8.357], [-0.369, 8.282, 11.376], [9.148, 5.854, 11.509], [6.814, 6.657, 10.638], [-0.008, 6.719, 11.238], [6.465, 2.39, 7.138], [7.768, 0.568, 9.973], [0.506, 6.429, 9.732], [7.675, 6.304, 12.067], [6.246, 1.413, 18.616], [7.852, 0.124, 18.62], [4.303, 0.018, 20.709], [7.795, 1.28, 22.288], [2.57, 7.991, 15.206], [0.683, 5.658, 18.633], [2.579, 2.98, 17.349], [6.041, 2.431, 22.716], [2.667, 4.1, 19.059], [5.974, 8.079, 17.257], [9.541, 3.865, 21.185], [1.224, 2.075, 15.828], [4.303, 5.267, 20.703], [9.548, -0.011, 22.662], [0.792, 0.023, 20.704], [4.297, 6.527, 22.285], [9.786, 4.076, 15.132], [7.714, 7.039, 16.815], [9.551, 7.68, 22.715], [7.799, 7.996, 20.901], [4.3, 7.994, 20.896], [6.17, 9.34, 18.96], [7.434, 10.009, 16.684], [4.296, 1.28, 22.288], [6.072, 6.688, 18.759], [4.286, 5.538, 18.579], [9.578, 1.346, 18.049], [5.91, 2.941, 17.309], [5.332, 8.064, 14.671], [0.793, 1.28, 22.286], [9.455, 6.584, 18.838], [0.792, 2.747, 20.895], [0.794, 6.53, 22.281], [2.518, 9.393, 19.043], [0.852, 4.184, 17.232], [9.586, 3.17, 16.993], [6.052, -0.011, 22.659], [4.295, 2.741, 20.893], [2.545, 5.238, 22.647], [9.548, 9.117, 21.188], [7.791, 5.273, 20.704], [2.544, 3.86, 21.182], [7.793, 2.746, 20.897], [0.787, 5.271, 20.701], [4.252, 4.208, 16.995], [2.514, 6.655, 18.774], [4.313, 6.942, 17.038], [0.331, -0.016, 15.32], [4.301, 9.44, 17.122], [2.545, 7.678, 22.713], [4.218, 1.725, 17.125], [4.255, 0.295, 18.526], [2.267, 1.446, 18.619], [6.046, 5.238, 22.661], [9.528, 4.058, 18.973], [6.045, 7.679, 22.718], [2.559, 8.08, 17.272], [6.051, 9.113, 21.19], [7.803, 0.022, 20.706], [0.721, 0.138, 18.676], [7.811, 5.567, 18.578], [6.044, 3.864, 21.187], [9.188, 1.208, 15.423], [9.543, 2.431, 22.715], [2.545, -0.012, 22.655], [7.797, 6.527, 22.289], [2.544, 2.429, 22.713], [1.217, 9.802, 16.914], [9.524, 9.498, 19.085], [0.798, 7.997, 20.891], [9.542, 5.239, 22.657], [2.548, 9.113, 21.188], [9.727, 8.944, 15.03], [9.558, 6.967, 15.631], [5.972, 4.143, 19.032], [3.624, 6.67, 13.09], [6.296, 9.064, 13.013], [7.767, 4.061, 17.114], [6.944, 3.626, 11.078], [0.633, 3.08, 13.962], [1.446, 0.23, 13.723], [10.123, 0.38, 11.166]]}, "run_times": ["melt and quench of 2 cells with the learned potential PET-MAD, 64 runs (154 atoms): 1,754 to 5,091 s each on 4 vCPUs (AMD EPYC, Intel Xeon).", "r²SCAN relaxation, 128 runs (154 atoms): 95 to 1,143 s each on 16 vCPUs (AMD EPYC, Intel Xeon).", "HSE06 single point, 4 runs (154 atoms): 344 to 1,081 s each on 16 vCPUs (AMD EPYC, Intel Xeon)."]}